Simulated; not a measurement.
{"formula": "PrCoIrO6", "space_group": "P312", "property": "relaxed structure and formation energy", "method": {"name": "r²SCAN+U (U = 2.3 eV on Co)", "program": "our DFT code", "known_error": "On oxides and halides with a U in our tests, it missed measured formation enthalpies by 0.03 eV per atom and volumes by 1% on average. Its competing phases and elements may have used any of our builds. Put on one zero, their energies agreed within 0.13 meV per atom in nine of ten, but about one magnetic run in fifty ended in another state."}, "notes": ["A learned potential took the relaxation's first steps, and DFT finished it. No distortion of lower symmetry was looked for, except any that an order of spins or orbitals brings, so the crystal may be unstable against one.", "The values with spin–orbit coupling rest on a further run, with no atom moved and the spins started along c. All the others leave it out.", "The hull is built from a list of measured and predicted phases of these elements, in the same method. Most of those were relaxed by a learned potential and then loosely by DFT, which in a few left the potential's cell as it was.", "The energies of the metals with a U, and of O₂, F₂ and Cl₂, each have a shift that is fitted to measured formation enthalpies.", "The formation energy is relative to double hcp Pr, Co's fitted energy, fcc Ir and O₂'s fitted energy.", "Our list of phases has no other structure of this formula, so none was compared.", "Pr is calculated as trivalent, with its 4f electrons held in the core, so their moment and levels are left out. Its PAW file is pslibrary's, regenerated with an added f projector that was set by agreement with VASP.", "Holding 4f in the core leaves false steps in formation energy from one lanthanide to the next. In our tests against measurement, and relative to La₂O₃, the sesquioxides in plain r²SCAN are bound too weakly by 0.4 eV for each Pr, 0.25 for Nd and 0.1 for Sm, and too strongly by up to 0.1 for Tb to Er and 0.2 for Tm. Gd's and Lu's, with 4f in the valence, are 0.15 and 0.2 too weak on that scale. The steps are smaller in alloys. The energy above the hull mostly cancels these steps. A frozen 4f shell overstates the lanthanides' contraction. In our r²SCAN tests against measured cells, insulators' volumes were typically 2% too large with Pr or Nd and 1 to 2% too small with Dy to Tm, against 0.5% too large with Y, La or Lu. Pr's filled 4f level can really lie above the anions' bands, and narrow the gap greatly. Pr₂O₃'s measured optical gap is 3.9 eV (quoted by Boust et al., arXiv:2110.00400), while in our test HSE06 gave 5.3 with Pr's 4f shell frozen.", "Its gap is called direct or indirect in the zone of the magnetic cell, which is twice as large as the crystal's primitive cell and folds its bands.", "With spin–orbit coupling a gap in r²SCAN+U is usually too narrow, so it needn't be nearer the real one than the gap without.", "Its values with spin–orbit coupling are our DFT code's without it, plus the changes that VASP finds in r²SCAN+U, since our DFT code can't add it with our PAW files that hold 4f electrons in the core.", "The magnetic orders were compared without spin–orbit coupling, which is strong on Ir, and can change which is lowest.", "r²SCAN+U can choose the wrong magnetic order, or give one to a crystal that really has none."], "caution": "Some of these results are doubtful; see the notes after them.", "values": {"formation_energy_eV_per_atom": -1.755, "energy_above_hull_meV_per_atom": 20, "band_gap_eV": 0.66, "gap_is_direct": false, "least_direct_gap_eV": 0.77, "density_g_per_cm3": 7.12, "volume_Å3_per_atom": 12.64, "magnetic_order_without_4f_moments": "antiferromagnetic", "net_moment_without_4f_moments_μB_per_formula_unit": 0.0, "formation_energy_with_spin_orbit_eV_per_atom": -1.753, "band_gap_with_spin_orbit_eV": 0.56, "dimensions_of_bonding": 3, "is_polar": false, "nearest_neighbours_Å": {"Co–O": 1.9, "Ir–O": 1.93, "Pr–O": 2.41}, "neighbours": {"Pr": "6 O at 2.41 Å [PrO₆ octahedron, angles 84 to 96°]", "Co": "6 O at 1.90 Å [CoO₆ octahedron, angles 81 to 95°]", "Ir": "6 O at 1.93 Å [IrO₆ octahedron, angles 80 to 95°]", "O": "1 Co at 1.90 Å, 1 Ir at 1.93 Å (Co–O–Ir 99°) and 1 Pr at 2.41 Å"}, "shortest_distances_of_other_pairs_Å": {"Co–Ir": 2.91, "Pr–Co": 3.89, "Pr–Ir": 3.89}, "lowest_mixture_of_other_formulas": [{"formula": "Pr2IrO6", "space_group": "P2_12_12_1", "share_of_atoms": 0.5, "formation_energy_eV_per_atom": -2.505, "structure_is_by_analogy": true}, {"formula": "CoIrO4", "space_group": "I4_1md", "share_of_atoms": 0.333, "formation_energy_eV_per_atom": -1.057, "structure_is_from": "Alexandria"}, {"formula": "Co3O4", "space_group": "Fd-3m", "share_of_atoms": 0.13, "formation_energy_eV_per_atom": -1.309, "structure_is_from": "the Materials Project"}, {"formula": "O2", "share_of_atoms": 0.037}], "energy_above_that_mixture_meV_per_atom": 20}, "structure": {"cell": {"a": 5.049, "c": 5.153}, "sites": [["Pr", "1a", 0, 0, 0], ["Co", "1d", "1/3", "2/3", 0.5], ["Ir", "1f", "2/3", "1/3", 0.5], ["O", "6l", 0.0034, 0.3718, 0.2952]], "relaxed_in": "r²SCAN+U (U = 2.3 eV on Co)", "before_relaxation": {"source": "a calculated one from the Alexandria database", "space_group": "P312", "cell": {"a": 5.104, "c": 5.145}, "sites": [["Pr", "1a", 0, 0, 0], ["Co", "1d", "1/3", "2/3", 0.5], ["Ir", "1f", "2/3", "1/3", 0.5], ["O", "6l", 0.0059, 0.3732, 0.2929]]}}, "notes_on_the_results": {"notes": ["Through its 6 O, Pr shares corners with 6 Co and 6 Ir. Through its 6 O, Co shares edges with 3 Ir, and corners with 6 Pr. Through its 6 O, Ir shares edges with 3 Co, and corners with 6 Pr.", "The magnetic order is undecided, since the states that were compared may fill their orbitals differently.", "Occupations of the d shells' natural orbitals, out of 1 for each spin, with U = 2.3 eV on Co: Co, majority 0.99 × 3, 0.34, 0.32 and minority 0.99, 0.98, 0.97, 0.34, 0.33.", "In VASP's r²SCAN+U, the gap with spin–orbit coupling is 0.56 eV, against 0.66 eV without it. Its band edges weren't searched for again with spin–orbit coupling, so its gap with that may be too wide.", "The crystal has moments on Ir, which has no U, and in our tests on such compounds the gap in r²SCAN+U was typically a third of HSE06's."]}, "run_times": {"relaxation_and_ground_state": ["The learned potential PET-OMat, first guess at the structure, which DFT may not use (9 atoms): 10 s on 4 vCPUs (Intel Xeon).", "Our DFT code, r²SCAN+U single point, 12 runs: from 14 s (9 atoms, 6×6×6 k-mesh, light settings) to 2.0 min (9 atoms, 81 k-points, spin-polarised) on 4 vCPUs (Intel Xeon), summing to 9.1 min.", "Our DFT code, r²SCAN+U single point, 14 runs (spin-polarised): from 10 s (18 atoms, 256 k-points) to 1.7 min (9 atoms, 10×10×10 k-mesh) on 16 vCPUs, summing to 9.6 min.", "Our DFT code, r²SCAN+U relaxation, 12 runs (spin-polarised): from 13 s (9 atoms, 300 k-points, 3 steps) to 11 min (36 atoms, 48 k-points, 18 steps) on 16 vCPUs, summing to 28 min.", "Our DFT code, r²SCAN+U single point, 5 runs (spin-polarised): from 46 s (9 atoms, 150 k-points, light settings) to 2.6 min (9 atoms, 81 k-points) on 4 vCPUs (Intel Xeon), summing to 6.7 min.", "Our DFT code, r²SCAN+U search for the lowest filling of the orbitals (9 atoms, 3×3×3 k-mesh, spin-polarised, light settings): 6.3 min on 4 vCPUs (Intel Xeon).", "Our DFT code, r²SCAN+U single point with band energies, 2 runs (18 atoms, 180 k-points, spin-polarised): 36 s (bands at 54 k-points) and 2.0 min (bands at 162 k-points) on 16 vCPUs."]}}